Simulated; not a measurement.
{"formula": "PbLa3O6", "space_group": "R-3", "property": "effective masses", "method": {"name": "r²SCAN without spin–orbit coupling or phonons, as the bare bands' conductivity masses, averaged over each edge's carriers at 300 K", "program": "The DFT code and BoltzTraP2 26.3.1", "known_error": "We have no test on bands as narrow as its holes', whose masses depend strongly on the functional, and whose real carriers often hop as small polarons, while in our tests the electrons' masses of 12 semiconductors were 8% off HSE06's."}, "notes": ["A carrier's mass is the harmonic mean over directions.", "The distance to the next band is the least at one k-point, among the states within 0.1 eV of the edge.", "Coordinates of k are in the reciprocal axes of the conventional cell.", "The remaining notes are on the crystal's structure and ground state.", "The gap in r²SCAN is typically 20 to 30% too narrow, by our tests."], "values": {"electron_mass_mₑ": 1.8, "electron_masses_by_direction_mₑ": {"in the ab plane": 2.0, "along c": 1.6}, "electron_density_of_states_mass_mₑ": 1.7, "effective_density_of_conduction_states_at_300_K_per_cm3": 5.5e+19, "conduction_bottom_at": "Γ", "distance_to_the_next_conduction_band_eV": 1.1, "hole_mass_mₑ": 8.0, "hole_masses_by_direction_mₑ": {"in the ab plane": 7.6, "along c": 8.9}, "hole_density_of_states_mass_mₑ": 13, "effective_density_of_valence_states_at_300_K_per_cm3": 1.1e+21, "valence_top_at": "near k = (0.08, 0.67, 0.57)", "distance_to_the_next_valence_band_eV": 0.75}, "structure": {"cell": {"a": 10.387, "c": 11.574}, "sites": [["Pb", "3a", 0, 0, 0], ["Pb", "3b", 0, 0, 0.5], ["La", "18f", 0.0403, 0.2673, 0.2042], ["O", "18f", 0.0288, 0.1808, 0.8836], ["O", "18f", 0.0354, 0.2384, 0.4054]], "relaxed_in": "r²SCAN", "starting_structure": "a calculated one from the Alexandria database"}, "ground_state": {"method": "r²SCAN", "program": "dft", "energy_above_hull_meV_per_atom": 45, "magnetic_order": "none"}, "run_times": {"this_property": ["r²SCAN single point with band energies, 4 runs (20 atoms, 32 k-points): from 14 s (bands at 32 k-points) to 80 s (bands at 320 k-points) on 16 vCPUs (Intel Xeon), summing to 3.0 min.", "r²SCAN single point with band energies, 2 runs (20 atoms, 32 k-points): 15 s (bands at 1 k-point) and 27 s (bands at 15 k-points) on 4 vCPUs (Intel Xeon).", "BoltzTraP2, band interpolation and Boltzmann transport (20 atoms, 2 bands, 223 irreducible k-points): 3 s on 4 vCPUs (AMD EPYC).", "Together these used 52 vCPU-minutes."]}}